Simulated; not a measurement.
{"material": "amorphous Ta₅₇Hf₂₉Al₁₄ oxide", "family": "optical oxide films and glasses", "design": {"base": "Ta", "second": "Al", "second_percent": 14, "third": "Hf", "third_percent": 29, "fourth": null, "fourth_percent": 0}, "nominal_atomic_percent": {"Al": 4.35, "Hf": 9.02, "O": 68.9, "Ta": 17.73}, "method": "One cell of this glass, which learned potentials quenched from the melt and DFT then relaxed. One cell's values scatter about the glass's. Springs kept the hot anions from pairing. So fast a quench leaves more disorder than a real glass has, and the composition may really crystallise or unmix. VASP then calculated the cells in r²SCAN+rVV10 at one k-point, without spin. A cell counts as relaxed if no force is over 0.15 eV/Å. A learned potential proposes how the ions follow a strain or a field, and directions in which it slides are pinned. That can leave one cell's modulus a fifth too high. The moduli are Voigt's averages, an upper bound. Neighbours are counted within 1.32 times the cation's usual distance to its three nearest anions, and their means are over the cations. The mean bond length averages each kind of bond's median. The formation energy is from the elements' crystals and molecules, whose runs had their own cutoff and k-meshes, with no correction. The electrons' responses are plain r²SCAN's. The spectrum is of independent electrons on a finer mesh, with the empty bands raised by HSE06's shift. Tauc's line is fitted where α is 30,000 to 200,000 per cm, and no gap is given where it ends well below the cells' lowest transitions. The index is at 633 nm, from ε∞ in a finite field, with that spectrum's dispersion.", "check_against_measurements": {"summary": "Against measurements on dense films and bulk glasses of oxides and oxynitrides, this method's mean error, and its root-mean-square error in a change, were: density 1% low and 5% (45 cases); Young's modulus 18% low and 21% (29 cases); index 1% high and 3% (34 cases); dielectric constant κ 3% low and 37% (76 cases); Tauc gap 13% low and 23% (31 cases, and 1 with no value). Over amorphous materials of all sorts, they were 1% high and 2% for 50 bond lengths, and 1% high and 13% for 53 coordination numbers. No formation energy or thermal conductivity was compared.", "properties": {"density": {"bar": "met", "least_change_taken_as_resolved": "12%"}, "Young's modulus": {"bar": "missed, with an error in a change of 21% (23% among films), against a bar of 11% and 64% for predicting no change", "least_change_taken_as_resolved": "26%"}, "refractive index": {"bar": "missed, with an error in a change of 4.1% among films, against a bar of 3.5% and 19% for predicting no change", "least_change_taken_as_resolved": "7%"}, "dielectric constant κ": {"bar": "missed, with an error in a change of 37% (45% among films), against a bar of 15% and 90% for predicting no change", "least_change_taken_as_resolved": "57%"}, "Tauc gap": {"bar": "missed, with an error in a change of 23%, against a bar of 9% and 39% for predicting no change", "least_change_taken_as_resolved": "26%"}, "mean bond length": {"bar": "missed, with an error in a change of 2.7% among films, against a bar of 2% and 22% for predicting no change", "least_change_taken_as_resolved": "4%"}, "mean coordination number": {"bar": "missed, with an error in a change of 13% (15% among films), against a bar of 10% and 69% for predicting no change", "least_change_taken_as_resolved": "17%"}}}, "atoms_in_the_cell": {"Al": 4, "Hf": 9, "O": 69, "Ta": 18}, "density_g_per_cm3": 7.54, "mean_coordination": 5.742, "mean_bond_length_angstrom": 1.994, "formation_energy_ev_per_atom": -3.218, "failures": ["It gave no elastic constants. They came out unstable, which this method's noise can cause."], "structure_from_the_learned_potential": {"cubic_cell_side_angstrom": 11.152, "positions_angstrom": {"Al": [[7.105, 7.925, 3.595], [4.822, 6.407, 10.509], [8.38, 3.454, 9.391], [3.374, 4.158, 8.689]], "Hf": [[5.93, 1.781, 8.755], [4.484, 6.516, 4.3], [8.079, 1.527, 6.024], [5.066, 9.879, 9.925], [4.32, 7.145, 7.648], [5.423, 4.177, 6.206], [7.145, 3.781, 3.664], [6.074, 2.045, 0.849], [9.664, 1.669, 0.307]], "O": [[4.208, 9.32, 0.572], [4.032, 5.707, 6.158], [10.996, 6.335, 8.763], [1.173, 1.794, 7.059], [8.901, 6.787, 10.919], [9.693, 2.296, 9.657], [7.474, 4.88, 5.685], [3.503, 3.176, 5.701], [8.507, 4.952, 8.385], [4.499, 0.756, 7.683], [4.005, 5.675, 9.148], [2.312, 7.146, 7.818], [8.884, 2.933, 4.532], [1.752, 3.983, 1.703], [5.514, 0.107, 1.931], [8.798, 4.123, 11.129], [3.533, 8.054, 5.463], [10.195, 1.259, 5.757], [2.923, 3.339, 10.151], [0.426, 11.136, 8.909], [10.629, 11.081, 0.387], [6.414, 2.566, 5.422], [0.983, 7.658, 5.74], [0.709, 6.328, 0.441], [8.34, 5.143, 2.788], [8.568, 0.47, 4.063], [6.815, 11.049, 6.063], [6.757, 9.371, 11.147], [6.784, 10.556, 8.743], [6.365, 5.961, 11.049], [6.086, 5.951, 7.533], [9.994, 9.464, 6.673], [9.901, 6.618, 6.341], [9.155, 0.251, 7.704], [6.515, 9.622, 3.379], [10.21, 2.556, 2.027], [4.821, 3.348, 8.04], [6.236, 7.213, 4.918], [3.66, 10.634, 5.229], [7.62, 2.413, 7.833], [5.041, 7.722, 2.699], [0.817, 4.948, 5.656], [6.84, 1.914, 2.852], [4.825, 9.166, 7.54], [2.945, 9.544, 3.145], [8.75, 8.14, 4.265], [1.732, 1.071, 0.241], [7.827, 8.055, 7.435], [7.883, 0.931, 0.828], [11.077, 0.273, 3.127], [0.297, 8.92, 3.785], [1.215, 10.361, 6.065], [4.92, 7.884, 9.582], [10.325, 8.348, 0.979], [0.719, 8.691, 9.95], [5.263, 0.825, 10.431], [0.879, 2.657, 4.354], [3.039, 10.317, 9.668], [7.575, 7.419, 1.893], [9.152, 9.028, 9.758], [8.802, 9.932, 1.934], [1.439, 9.694, 1.117], [2.544, 6.44, 3.247], [5.33, 4.685, 4.11], [6.508, 3.954, 1.575], [1.909, 4.433, 7.731], [4.148, 2.401, 1.463], [3.634, 6.075, 0.644], [6.779, 2.892, 10.211]], "Ta": [[1.387, 10.47, 10.411], [8.373, 9.699, 8.187], [0.897, 6.193, 7.123], [11.143, 0.251, 7.085], [1.726, 3.272, 5.996], [2.211, 9.209, 4.885], [2.127, 5.824, 1.584], [8.29, 8.56, 0.577], [7.922, 6.068, 7.051], [5.014, 10.663, 6.48], [4.644, 9.531, 2.301], [10.244, 8.209, 5.316], [10.996, 9.885, 2.005], [7.774, 5.32, 0.968], [7.432, 0.056, 2.665], [2.58, 2.635, 0.625], [10.739, 7.289, 10.381], [10.387, 1.936, 3.799]]}}, "structure_relaxed_by_dft": {"cubic_cell_side_angstrom": 11.019, "positions_angstrom": {"Al": [[7.116, 7.523, 3.38], [4.467, 6.452, 10.451], [8.378, 3.8, 9.645], [3.22, 4.107, 8.617]], "Hf": [[5.95, 1.812, 8.656], [4.594, 6.328, 4.527], [8.23, 1.745, 5.883], [4.905, 9.85, 10.112], [4.066, 7.203, 7.652], [5.027, 3.502, 6.029], [6.994, 3.802, 3.651], [6.141, 2.027, 0.879], [9.909, 1.391, 0.314]], "O": [[4.268, 9.444, 0.953], [4.274, 5.475, 6.36], [10.923, 5.672, 8.95], [1.526, 1.536, 7.137], [8.866, 7.339, 10.103], [9.589, 2.537, 9.848], [6.96, 4.648, 5.898], [3.18, 3.03, 5.399], [8.105, 4.984, 8.377], [4.774, 1.251, 6.925], [3.724, 5.66, 9.112], [1.998, 6.918, 7.653], [8.897, 3.15, 4.389], [1.995, 3.723, 1.824], [5.676, 0.166, 2.135], [8.85, 4.937, 0.035], [3.486, 7.793, 5.616], [10.543, 1.661, 5.671], [2.688, 3.24, 10.049], [0.377, 10.65, 8.661], [10.21, 10.321, 0.103], [6.423, 2.335, 5.095], [0.647, 7.231, 5.608], [0.626, 5.949, 0.932], [7.471, 5.69, 3.001], [8.772, 0.599, 4.074], [7.197, 10.822, 5.951], [6.726, 9.425, 10.919], [6.47, 10.648, 8.3], [6.083, 5.98, 10.759], [6.066, 6.787, 7.827], [10.004, 9.653, 6.276], [9.649, 6.296, 6.59], [9.267, 0.57, 7.42], [6.735, 9.38, 3.359], [10.019, 2.735, 1.813], [4.721, 3.366, 8.1], [6.374, 7.043, 5.036], [4.664, 10.4, 4.627], [7.477, 2.402, 7.591], [5.145, 7.593, 2.898], [0.405, 4.555, 5.637], [7.116, 1.998, 2.701], [4.472, 9.288, 7.421], [2.861, 9.231, 3.331], [8.794, 7.71, 4.024], [1.077, 1.063, 0.129], [8.144, 8.17, 6.77], [7.993, 0.793, 0.809], [10.828, 0.373, 2.563], [0.165, 8.793, 3.846], [1.525, 10.063, 5.914], [4.357, 7.976, 9.625], [10.183, 7.962, 1.094], [0.701, 8.168, 9.94], [5.305, 0.865, 10.321], [1.004, 2.534, 3.917], [2.901, 10.384, 9.823], [7.611, 7.524, 1.452], [8.717, 9.609, 9.266], [8.809, 9.748, 2.012], [1.402, 9.51, 1.162], [2.505, 6.386, 3.562], [5.072, 4.427, 4.056], [6.439, 3.997, 1.562], [1.822, 4.185, 7.535], [4.085, 2.053, 1.228], [3.531, 6.096, 0.868], [6.871, 2.931, 10.166]], "Ta": [[1.176, 10.038, 10.308], [8.21, 9.969, 7.557], [0.643, 5.783, 7.153], [0.207, 0.181, 6.895], [1.398, 2.942, 5.807], [1.971, 8.59, 4.839], [2.151, 5.597, 1.915], [8.481, 8.95, 0.12], [7.528, 6.075, 6.984], [5.283, 10.594, 6.35], [4.744, 9.483, 2.754], [9.806, 7.916, 5.488], [10.812, 9.5, 2.114], [7.378, 5.647, 0.988], [7.539, 0.034, 2.695], [2.429, 2.373, 0.586], [10.608, 6.738, 10.494], [10.272, 1.991, 3.521]]}}, "run_times": ["melt and quench on the learned potential PET-MAD-S 1.6 (with VASP's single points, to correct its pressure), 6 runs (99 to 100 atoms): 5,559 to 10,514 s each on 4 vCPUs (AMD EPYC).", "r²SCAN+rVV10 relaxation in VASP, 6 runs (99 to 100 atoms): 1,130 to 2,245 s each on 16 vCPUs (AMD EPYC, Intel Xeon).", "r²SCAN response to a field in VASP, 4 runs (99 to 100 atoms): 1,263 to 3,988 s each on 16 vCPUs (AMD EPYC, Intel Xeon).", "r²SCAN+rVV10 force constants in VASP, 4 runs (99 to 100 atoms): 452 to 1,654 s each on 16 vCPUs (AMD EPYC, Intel Xeon).", "r²SCAN+rVV10 elastic constants in VASP, 5 runs (99 to 100 atoms): 770 to 1,609 s each on 16 vCPUs (AMD EPYC, Intel Xeon).", "HSE06 levels in VASP, 4 runs (99 to 100 atoms): 280 to 321 s each on 16 vCPUs (AMD EPYC).", "r²SCAN optical spectrum in VASP, 4 runs (99 to 100 atoms): 437 to 731 s each on 16 vCPUs (AMD EPYC, Intel Xeon).", "r²SCAN+rVV10 elastic constants in VASP, with no result: 1,531 s on 16 vCPUs (AMD EPYC)."]}